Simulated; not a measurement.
{"formula": "SnO2", "space_group": "Pbcn", "property": "point defect", "of": {"defect": "Al on Sn's site"}, "method": {"name": "HSE06 supercell at one k-point, with the atoms held where r²SCAN left them after a search in PBEsol, and corrected for its size", "program": "VASP 6.6.1, with our DFT code for the band gap and the permittivities, and pydefect 0.10.1 for the correction", "known_error": "Only two deep acceptors' levels were checked, which were 0.06 and 0.13 eV deeper than measured; it binds localised holes less deeply than our study in r²SCAN, by up to 2 eV in the widest gaps."}, "notes": ["Charges from +3 to −1 were calculated, in a supercell of 96 atoms whose images lie 11.1 Å apart. There, at one mean-value k-point, away from Γ, VASP relaxed 16 defect structures with PBEsol, and then, with r²SCAN, the best at each charge that the defect held. A relaxation stops, often at its first step in the second functional, once it is predicted to gain under 4 meV more in the first or 8 meV in the second, and that gain is counted. One that runs out of steps may have up to 50 meV left. The size correction (after Kumagai and Oba) uses a static permittivity of 11.4 to 12.0 by axis.", "Each charge's spin was chosen at a k-point that splits degenerate levels, and in PBEsol unless another came close there, so a higher one may be the true one. Only the nearest neighbours are listed, so longer bonds may be left out.", "The remaining notes are on the crystal's structure and ground state.", "The gap of an oxide of Zn, Cd, In or tetravalent Sn in r²SCAN is often half the real one."], "caution": "Some of these results are doubtful; see the notes after them.", "values": {"host_band_gap_eV": 3.13, "stable_charges": [0, -1], "further_charges_may_be_stable": true, "transition_levels": [{"charges": "0/-1", "above_valence_band_eV": 1.2, "below_conduction_band_eV": 1.93}]}, "structure": {"cell": {"a": 4.731, "b": 5.745, "c": 5.239}, "sites": [["Sn", "4c", 0, 0.1651, 0.25], ["O", "8d", 0.2298, 0.1077, 0.5789]], "relaxed_in": "r²SCAN", "starting_structure": "a calculated one from the Open Quantum Materials Database"}, "ground_state": {"method": "r²SCAN", "program": "our DFT code", "energy_above_hull_meV_per_atom": 17, "magnetic_order": "none"}, "notes_on_the_results": {"notes": ["VASP then ran HSE06 on five of the defect's structures and on the perfect cell, with the atoms held. Those are the states that were stable in r²SCAN or might become so, and the hybrid hasn't tested any other charge. The valence-band top is the perfect cell's highest level, moved by r²SCAN's step from its k-point to the true top, and the gap of 3.1 eV is HSE06's by our DFT code. These values leave out spin–orbit coupling, which hardly changes the ground state's gap.", "The study in r²SCAN has these doubts. At a charge of +2 the last hole lies on the host, is repelled by the defect, and is bound by less than the valence-band top moves from r²SCAN to HSE06, so that charge isn't counted. At a charge of +1, but for the move of the valence-band top to HSE06's, holes are bound hardly more deeply than in the perfect crystal, if at all, and may lie on the host. So that charge isn't counted. By this method a hole also traps itself in the perfect crystal, by 0.66 eV, so no more than the rest of its depth binds it to the defect. Whether a charge more positive than 0 is stable isn't known, since that turns on an energy that this method can't give. The hybrid ran only on its structures, so a level beside a charge of +1 isn't settled here either.", "A charge of +2 isn't counted, since in r²SCAN the last carrier at +2 lies on the host, and is repelled by the defect.", "As the Fermi level rises through the gap, the defect's charge seems to go from +2 to 0, then −1. (+2/0) isn't settled, and came out 0.49 eV above the valence-band top and 2.64 eV below the conduction-band bottom. It takes more than one electron at once (negative U), and there the charge +1 lies 0.29 eV higher. (0/−1) lies 1.20 eV above the valence-band top and 1.93 eV below the conduction-band bottom.", "Counting from the valence-band top, the study from r²SCAN's energies, in the same gap, has (+2/+1) at 0.68 eV; (+1/0) unsettled at 0.73 eV; (0/−1) at 1.47 eV. That study's energy at a charge of 0 isn't plain r²SCAN's, whose self-interaction tends to spread a carrier. The trapped hole's energy is taken from its orbital, as calculated in the same structure without that carrier. Not all of that study's levels are settled.", "At a charge of −1, it has 6 O at 1.94 to 2.00 Å, where Sn had 6 O at 2.04 to 2.11 Å. At a charge of 0, with one unpaired electron and 77% of the atoms' spin on one O, it has 6 O at 1.90 to 2.05 Å, where Sn had 6 O at 2.04 to 2.11 Å. At a charge of +2, with three unpaired electrons and 79% of the atoms' spin on four O, it has 6 O at 1.90 to 1.94 Å, where Sn had 6 O at 2.04 to 2.11 Å.", "At a charge of +1, HSE06 leaves a force of 1.5 eV/Å, net of any in the perfect cell, on an atom of a localised state that misses being stable by 0.29 eV, so that state might gain up to some tenths of an eV by relaxing. With self-interaction taken out, the study in r²SCAN traps a hole 1.47 eV from the valence-band top, at a charge of 0. Methods can differ by half an eV or more on such a carrier, even on one structure.", "HSE06 often makes so wide a gap too narrow, by a few tenths of an eV or, in the widest, by over 2 eV, so levels may lie further from one edge or both than is given, and one just inside the true gap may be missed.", "The remaining notes are on the crystal's structure and ground state.", "The crystal lies 17 meV per atom above another structure of this formula, one from the Materials Project in space group P4_2/mnm."]}, "run_times": {"this_property": ["Our DFT code, r²SCAN single point (12 atoms, 72 k-points): 7 s on 4 vCPUs (Intel Xeon Platinum 8488C).", "Our DFT code, HSE06 single point with band energies (12 atoms, 64 k-points, bands at 2 k-points): 21 s on 16 vCPUs (Intel Xeon 6975P-C).", "Our DFT code, r²SCAN single point with band energies (12 atoms, 128 k-points, bands at 4 k-points): 5 s on 4 vCPUs (AMD EPYC).", "Our DFT code, r²SCAN DFPT Γ-point phonons, permittivity and Born charges with their ground state (12 atoms, 120 k-points, further k-points of its own for the field's response): 2.6 min on 4 vCPUs (Intel Xeon 6975P-C).", "pydefect, finite-size charge corrections, 30 runs: 2 to 4 s each on 4 vCPUs, summing to 73 s.", "Its runs, timed or not, include those on the perfect crystal, and the semilocal search for the defect's structures."]}}